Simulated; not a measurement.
{"formula": "Ba2CeTcO6", "space_group": "Fm-3m", "property": "band gap", "method": {"name": "HSE06, without phonons or spin–orbit coupling", "program": "dft", "known_error": "In our one test on a magnet of a 4d or 5d metal HSE06's gap was about 2 eV wider than the measured one, and in 44 magnetic insulators of 3d metals it missed by 0.7 eV on average."}, "notes": ["Whether the gap is direct is judged in the zone of the magnetic cell, which is twice as large as the crystal's primitive cell and folds its bands.", "The remaining notes are on the crystal's structure and ground state.", "r²SCAN can choose the wrong magnetic order, or give one to a crystal that really has none."], "values": {"band_gap_eV": 2.34, "gap_type": "indirect", "least_direct_gap_eV": 2.5}, "structure": {"cell": {"a": 8.473}, "sites": [["Ba", "8c", 0.25, 0.25, 0.25], ["Ce", "4a", 0, 0, 0], ["Tc", "4b", 0.5, 0.5, 0.5], ["O", "24e", 0.2628, 0, 0]], "relaxed_in": "r²SCAN", "starting_structure": "a calculated one from the Alexandria database"}, "ground_state": {"method": "r²SCAN", "program": "dft", "energy_above_hull_meV_per_atom": 0, "band_gap_eV": 0.9, "magnetic_order": "antiferromagnetic"}, "run_times": {"this_property": ["HSE06 single point with band energies (20 atoms, 32 k-points, bands at 1 k-point, spin-polarised): 3.0 min on 16 vCPUs (AMD EPYC)."]}}